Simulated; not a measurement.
{"formula": "Ca6IrZn", "space_group": "Amm2", "property": "electric field gradients and quadrupole couplings", "method": {"name": "r²SCAN", "program": "dft", "known_error": "These runs use the DFT code's usual PAW data, as the ground state did."}, "notes": ["The gradients are for atoms at rest. Vzz is the tensor's principal value of largest size. A coupling is the size of eQVzz/h, for the isotope's tabulated quadrupole moment Q (Stone, IAEA, INDC(NDS)-0833, 2021). A site's number counts its element's sites in the structure's order.", "Spin–orbit coupling is left out, which can move the gradients at and beside Ir. In our tests it moved some heavy elements' by next to nothing, and Bi's in Bi₂Se₃ by over half.", "The gradients are those of the magnetic state, whose order, uneven filling of the orbitals or slight distortion can give a site a gradient or an asymmetry that the structure's symmetry forbids. Where it makes a site's atoms differ, the largest is given. An NQR line leaves out the hyperfine field of that order, which would split it."], "caution": "Some of these results are doubtful; see the notes after them.", "structure": {"cell": {"a": 9.519, "b": 4.141, "c": 12.856}, "sites": [["Ca", "2a", 0, 0, 0], ["Ca", "2b", 0.5, 0, 0.1526], ["Ca", "4c", 0.1726, 0, 0.737], ["Ca", "4c", 0.3005, 0, 0.4382], ["Ir", "2a", 0, 0, 0.3448], ["Zn", "2b", 0.5, 0, 0.833]], "relaxed_in": "r²SCAN", "starting_structure": "a calculated one from the Open Quantum Materials Database"}, "values": {"sites": {"Ca1": {"Vzz_1e21_V_per_m2": 2.47, "asymmetry": 0.52, "isotope": "43Ca", "quadrupole_coupling_size_MHz": 2.43, "highest_NQR_line_MHz": 0.507}, "Ca2": {"Vzz_1e21_V_per_m2": 2.26, "asymmetry": 0.13, "isotope": "43Ca", "quadrupole_coupling_size_MHz": 2.23, "highest_NQR_line_MHz": 0.478}, "Ca3": {"Vzz_1e21_V_per_m2": 2.0, "asymmetry": 0.06, "isotope": "43Ca", "quadrupole_coupling_size_MHz": 1.97, "highest_NQR_line_MHz": 0.423}, "Ca4": {"Vzz_1e21_V_per_m2": -1.1, "asymmetry": 0.58, "isotope": "43Ca", "quadrupole_coupling_size_MHz": 1.08, "highest_NQR_line_MHz": 0.224}, "Ir": {"Vzz_1e21_V_per_m2": 4.39, "asymmetry": 0.41, "Vzz_axis": "along b", "isotope": "191Ir", "quadrupole_coupling_size_MHz": 86.5, "highest_NQR_line_MHz": 44.5}, "Zn": {"Vzz_1e21_V_per_m2": 1.74, "asymmetry": 0.5, "isotope": "67Zn", "quadrupole_coupling_size_MHz": 5.13, "highest_NQR_line_MHz": 1.47}}}, "ground_state": {"method": "r²SCAN", "program": "dft", "energy_above_hull_meV_per_atom": 22, "magnetic_order": "ferromagnetic", "kind_of_order_is_decided_in_this_method": false}, "notes_on_the_results": {"notes": ["By Löwdin's projections in the DFT code, Ir's d orbitals hold 8.43 electrons, and dxy + dx²−y² − (dxz + dyz)/2 − dz² is −0.01, with z along the axis of Vzz. These counts move charge from anions to cations, so they compare only between sites with like neighbours, and to about 0.03 electron. A positive imbalance makes Vzz more positive, but uneven p orbitals, which aren't counted, often outweigh it.", "The gradient at Ir is less sure than the known error says.", "At Ca1, Ca2, Ca3, Ca4 and Zn, a coarser mesh of k-points may change the gradient by up to a quarter, or by 0.04 × 10²¹ V/m² where it is small.", "The remaining notes are on the crystal's structure and ground state.", "DFT often gives a metal weak moments that the real one lacks, so this one's may not be real."]}, "run_times": {"this_property": ["r²SCAN single point with electric field gradients (8 atoms, 1,600 k-points, spin-polarised): 9.0 min on 16 vCPUs (Intel Xeon).", "r²SCAN single point with electric field gradients on a coarser k-mesh as a check (8 atoms, 750 k-points, spin-polarised): 8.8 min on 4 vCPUs (Intel Xeon).", "r²SCAN single point (8 atoms, 400 k-points, spin-polarised): 1.9 min on 16 vCPUs (AMD EPYC).", "Together these used 3.5 vCPU-hours."]}}